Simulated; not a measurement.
{"formula": "KAuC2", "space_group": "P4/mmm", "property": "Bader charges", "method": {"name": "r²SCAN, with Bader's analysis of the density", "program": "our DFT code", "known_error": "In our tests on over 100 crystals, our DFT code's and VASP's mean charges of an element differed by 0.01 e in the median, and by about 0.3 e at most, in perchlorates, where our DFT code's match a calculation with all the electrons."}, "notes": ["A Bader charge is not an oxidation state: in a salt it's usually smaller, and in an alloy it also counts how the atoms share the space.", "Our own script averages the atoms' charges, and gives any maximum of the density on a bond between two like atoms of a non-metal or metalloid to those atoms.", "The values leave out spin–orbit coupling.", "The remaining notes are on the crystal's structure and ground state.", "In an intermetallic compound, boride, carbide or silicide of a transition metal, the gap in r²SCAN can be too wide as well as too narrow.", "With spin–orbit coupling a gap in r²SCAN is usually too narrow, so it needn't be nearer the real one than the gap without."], "structure": {"cell": {"a": 4.251, "c": 5.193}, "sites": [["K", "1a", 0, 0, 0], ["Au", "1d", 0.5, 0.5, 0.5], ["C", "2h", 0.5, 0.5, 0.1193]], "relaxed_in": "r²SCAN", "starting_structure": "a calculated one from the Materials Project"}, "values": {"mean_charges_e": {"K": 0.85, "Au": 0.14, "C": -0.49}, "mean_basin_volumes_Å3": {"K": 22.2, "Au": 38.2, "C": 16.0}}, "ground_state": {"method": "r²SCAN", "program": "our DFT code", "energy_above_hull_meV_per_atom": 310, "magnetic_order": "none"}, "run_times": {"this_property": ["Our DFT code, r²SCAN single point with Bader charges (4 atoms, 360 k-points): 4 s on 4 vCPUs (AMD EPYC)."]}}